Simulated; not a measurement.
{"formula": "GeNb2Te4", "space_group": "P2_1/c", "property": "point defect", "of": {"defect": "O on Te's site", "site": ["Te", "4e", 0.3733, 0.7387, 0.1185]}, "method": {"name": "r²SCAN+rVV10 supercell at one k-point, searched from several starting structures in PBEsol, corrected for its size, and set against HSE06's band edges", "program": "VASP 6.6.1, with our DFT code for the band edges and the permittivity, and pydefect 0.10.1 for the correction", "known_error": "This sort of defect wasn't checked systematically, but donors' levels deeper than 0.1 eV were 0.4 eV from measured ones on average, and anion vacancies' 0.6 eV; formation energies were 0.5 eV off for Schottky and Frenkel pairs, nearly all in halides, and a like calculation of neutral oxygen vacancies was 0.8 eV off; those tests had no host whose gap r²SCAN closes."}, "notes": ["O₂ is taken as no richer than at 1000 K and 1 bar, and all else is at 0 K."], "caution": "Some of these results are doubtful; see the notes after them.", "structure": {"cell": {"a": 6.483, "b": 7.947, "c": 15.053, "beta": 107.4}, "sites": [["Ge", "4e", 0.25, 0.1253, 0.2495], ["Nb", "4e", 0.144, 0.715, 0.7499], ["Nb", "4e", 0.3558, 0.0344, 0.7503], ["Te", "4e", 0.0564, 0.011, 0.3813], ["Te", "4e", 0.1266, 0.5112, 0.3819], ["Te", "4e", 0.3733, 0.7387, 0.1185], ["Te", "4e", 0.4447, 0.241, 0.1182]], "relaxed_in": "r²SCAN+rVV10", "starting_structure": "a calculated one from the Materials Project"}, "values": {"host_band_gap_eV": 0.24, "stable_charges": [0], "transition_levels": [], "formation_energy_with_fermi_level_at_valence_band_top_eV": {"+1": 2.46, "0": 2.2}, "formation_energy_with_fermi_level_in_mid_gap_eV": 2.2, "growth_for_these_energies": {"favours_the_defect": "most", "chemical_potentials_from_elements_at_0_K_eV": {"O": -3.48, "Te": -0.19}, "in_equilibrium_with": ["elemental Ge", "solid NbO₂ from the Materials Project"]}}, "ground_state": {"method": "r²SCAN+rVV10", "program": "our DFT code", "energy_above_hull_meV_per_atom": 0, "magnetic_order": "none"}, "notes_on_the_results": {"notes": ["Charges from +2 to −2 were calculated, in a supercell of 56 atoms whose images lie 10.3 Å apart. There, at one mean-value k-point, away from Γ, VASP relaxed 18 defect structures with PBEsol, and then, with r²SCAN+rVV10, the best at each charge that the defect held. A relaxation stops, often at its first step in the second functional, once it is predicted to gain under 4 meV more in the first or 8 meV in the second, and that gain is counted. One that runs out of steps may have up to 50 meV left. The size correction (after Kumagai and Oba) uses a static permittivity of 10 to 24 by axis, from our DFT code's perturbation theory with r²SCAN. That functional gives this crystal a direct gap of only 0.33 eV, so the permittivity is a rough one, from a coarse k-mesh that avoids the points of high symmetry. Of three sites it is on the one that is lowest at a charge of 0, by 0.01 and 0.02 eV in PBEsol. Its other charges were started only there, and on another site its levels may differ. Of the four sites that Te has, only three were calculated.", "Aligned by the mean electrostatic potential, HSE06's valence-band top lies 0.07 eV below r²SCAN+rVV10's, and its conduction-band bottom 0.06 eV above r²SCAN+rVV10's, whose gap is 0.10 eV with the supercell's settings. Spin–orbit coupling is left out, and may narrow that gap by up to a few tenths of an eV. Unless it is said below, a deep level stays put while those edges move, so its depth changes by that edge's shift.", "The defect is neutral at every Fermi level, with no level in the gap. No positive state was found to be stable in the gap (though the crossing (+1/0) lies only 0.26 eV inside the valence band).", "At a charge of 0, it has 3 Nb at 2.05 to 2.33 Å, 1 Ge at 2.49 Å and 1 Te at 3.13 Å, where Te had 1 Ge at 2.80 Å, 3 Nb at 2.83 to 2.97 Å and 1 Te at 3.32 Å, and lies 0.9 Å off the site.", "At a charge of +1, where it isn't stable, the last carriers may be the band's own, which only so small a cell holds near the defect. An electron that might trap itself beside it wasn't sought. Only the nearest neighbours are listed, so longer bonds may be left out.", "The remaining notes are on the crystal's structure and ground state.", "The ground state's band edges weren't searched for again with spin–orbit coupling, so its gap with that may be too wide.", "In r²SCAN+rVV10, a gap as narrow as this crystal's is often half the real one, or less."]}, "run_times": {"this_property": ["Our DFT code, r²SCAN single point, 2 runs (28 atoms): 11 s (18 k-points) and 24 s (60 k-points) on 16 vCPUs.", "Our DFT code, r²SCAN single point with band energies, 2 runs (28 atoms, 36 k-points): 84 s (bands at 14 k-points) and 2.0 min (bands at 92 k-points) on 4 vCPUs (Intel Xeon).", "Our DFT code, HSE06 single point with band energies, 2 runs (28 atoms, 16 k-points): 5.4 min (bands at 1 k-point) and 6.4 min (bands at 5 k-points) on 32 vCPUs (AMD EPYC).", "Our DFT code, HSE06 single point (28 atoms, 16 k-points): 6.3 min on 32 vCPUs (AMD EPYC).", "Our DFT code, r²SCAN single point with band energies (28 atoms, 30 k-points, bands at 4 k-points): 15 s on 16 vCPUs (AMD EPYC).", "Our DFT code, r²SCAN DFPT permittivity and Born charges with their ground state (28 atoms, 18 k-points): 22 min on 16 vCPUs (AMD EPYC).", "Our DFT code, r²SCAN DFPT Γ-point phonons with their ground state (28 atoms, 18 k-points): 3.6 h on 16 vCPUs (AMD EPYC).", "pydefect, finite-size charge corrections, 13 runs: 2 to 3 s each on 4 vCPUs (AMD EPYC), summing to 29 s.", "Its runs, timed or not, include those on the perfect crystal, and any on an element, but not those behind its hull of competing phases."]}}